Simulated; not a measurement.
{"material": "β-Al₀.₂₅In₀.₂₅Ga₁.₅O₃/β-In₀.₂₅Ga₁.₇₅O₃ on β-Ga₂O₃(010)", "family": "junctions of β-Ga₂O₃'s alloys", "design": {"substrate": "beta-Ga2O3", "face": "010", "first": "beta-Al0.25In0.25Ga1.5O3", "second": "beta-In0.25Ga1.75O3"}, "junction": "β-Al₀.₂₅In₀.₂₅Ga₁.₅O₃/β-In₀.₂₅Ga₁.₇₅O₃ on β-Ga₂O₃(010)", "structure": "β-gallia", "substrate": "β-Ga₂O₃", "face": "(010)", "method": {"program": "dft", "version": "0.2.0 for most permittivities and relaxations of superlattices", "settings": "PAW at 520 eV. Each layer is relaxed in r²SCAN as a strained bulk crystal. Its band edges are those of a dielectric-dependent hybrid, which is PBE0 with its share of exact exchange set once to the inverse of the layer's electronic permittivity in r²SCAN. r²SCAN adds the shifts from a finer k-mesh and from spin–orbit coupling. The potentials at the atoms of an r²SCAN superlattice line up the two layers, whose middles are held while the interfaces relax, and the barriers are the mean of its two interfaces'."}, "check_against_measurements": {"summary": "The barrier for electrons was compared with 10 measured junctions of β-(Al,Ga)₂O₃ on β-Ga₂O₃ (Bhuiyan et al., 2020, 2021 and 2023; Wakabayashi et al., 2018), each a valence offset from photoemission plus measured gaps, with up to 52% Al, which was rounded to eighths. Its mean error was 0.07 eV in a value and 0.12 eV in a change between two junctions, but nine of the ten come from one laboratory and are uncertain by 0.15 to 0.2 eV, and four are on (100), which isn't offered here since its calculated value depends by up to 0.2 eV on where the alloy's cell is cut. The barrier for holes, on which the type of alignment rests, failed its check, and the face's effect, alloys with In or more Al, other substrates and the gaps are unchecked.", "properties": {"barrier for electrons": {"bar": "met", "least_change_taken_as_resolved": "0.2 eV"}}, "failed": {"barrier for holes": "an error in a change of 0.133 eV, against a bar of 0.06 and 0.125 for predicting no change"}}, "warnings": "An alloy is one small ordered cell, the interfaces are undoped, and the atoms don't vibrate. Whether a layer could be grown, or would relax its strain, separate or take another structure, is untested.", "definitions": "The barrier for electrons is the second layer's conduction edge less the first's, and that for holes is the first's valence edge less the second's. Of the four methods, the last is the result, and the only one that the check against measurements speaks of. The substrate only sets the lattice in the plane. Strain is positive under tension, against a lattice that in an alloy is interpolated linearly between calculated ones.", "barriers_from_the_first_layer_into_the_second_eV": {"r²SCAN": {"electrons": -0.2, "holes": 0.1}, "HSE06": {"electrons": -0.186, "holes": 0.101}, "dielectric-dependent hybrid": {"electrons": -0.217, "holes": 0.047}, "that hybrid with spin–orbit coupling": {"electrons": -0.217, "holes": 0.047}}, "calculated_alignment": "between straddling and staggered, as one barrier is under 0.1 eV", "layers": [{"material": "β-Al₀.₂₅In₀.₂₅Ga₁.₅O₃", "is_an_ordered_model_of_an_alloy": true, "strains_along_the_cell_vectors_in_the_plane_percent": [-0.5, -1.02], "principal_strains_in_the_plane_percent": [-1.34, -0.37], "strain_along_the_growth_percent": 0.46, "mean_bonds_A": {"In–O": 2.131, "Ga–O": 2.003, "Al–O": 1.948, "Ga–O in tetrahedra": 1.842}, "electronic_permittivity_r2scan": 3.69, "share_of_exact_exchange": 0.271, "orbitals_of_the_edges_r2scan": {"valence": {"O 2p": 0.985, "Ga 3d": 0.011}, "conduction": {"O 2s": 0.306, "O 2p": 0.038, "In 5s": 0.12, "Ga 4s": 0.487, "Ga 4p": 0.011, "Al 3s": 0.038}}, "gap_eV": {"r²SCAN": 2.966, "HSE06": 4.083, "dielectric-dependent hybrid": 5.015, "that hybrid with spin–orbit coupling": 5.016}, "structure_before_relaxing_A": {"symbols": ["O", "O", "O", "O", "O", "O", "O", "O", "O", "O", "O", "O", "In", "Ga", "Ga", "Al", "Ga", "Ga", "Ga", "Ga"], "cell": [[5.809, 0.0, 0.0], [-2.925066, 11.899769, 0.0], [0.0, 0.0, 3.08582]], "positions": [[0.156354, 1.963462, 0.0], [2.764431, 2.05866, 0.0], [0.04208, 5.902285, 0.0], [2.841854, 5.997484, 0.0], [0.119503, 9.841109, 0.0], [2.72758, 9.936307, 0.0], [4.304387, 0.047599, 1.54291], [1.582036, 3.891225, 1.54291], [4.190113, 3.986423, 1.54291], [-1.306179, 7.913346, 1.54291], [1.301898, 8.008545, 1.54291], [-1.420453, 11.85217, 1.54291], [2.990452, 4.045922, 0.0], [-0.106518, 7.853848, 0.0], [1.356015, 1.903963, 1.54291], [1.527919, 9.995806, 1.54291], [4.354899, 1.070979, 0.0], [-1.470965, 10.82879, 0.0], [-0.008432, 4.878905, 1.54291], [2.892366, 7.020864, 1.54291]]}, "structure_after_relaxing_A": {"symbols": ["O", "O", "O", "O", "O", "O", "O", "O", "O", "O", "O", "O", "In", "Ga", "Ga", "Al", "Ga", "Ga", "Ga", "Ga"], "cell": [[5.809, 0.0, 0.0], [-2.925066, 11.899769, 0.0], [0.0, 0.0, 3.084163]], "positions": [[0.108369, 1.820526, 0.0], [2.705071, 1.898684, 0.0], [0.097661, 5.990014, 0.0], [2.887297, 6.192791, 0.0], [0.155158, 9.88106, 0.0], [2.656668, 9.942785, 0.0], [4.295977, -0.058725, 1.542082], [1.487696, 3.821811, 1.542082], [4.365185, 3.966412, 1.542082], [-1.253187, 8.006634, 1.542082], [1.317648, 8.125497, 1.542082], [-1.466552, 11.758752, 1.542082], [2.988538, 4.06399, 0.0], [-0.062183, 7.920304, 0.0], [1.283253, 1.776055, 1.542082], [1.506962, 10.015277, 1.542082], [4.30332, 0.946083, 0.0], [-1.503131, 10.758053, 0.0], [0.044103, 4.976214, 1.542082], [2.921489, 7.195474, 1.542082]]}}, {"material": "β-In₀.₂₅Ga₁.₇₅O₃", "is_an_ordered_model_of_an_alloy": true, "strains_along_the_cell_vectors_in_the_plane_percent": [-0.89, -1.46], "principal_strains_in_the_plane_percent": [-1.8, -0.75], "strain_along_the_growth_percent": 0.91, "mean_bonds_A": {"In–O": 2.131, "Ga–O": 2.003, "Ga–O in tetrahedra": 1.841}, "electronic_permittivity_r2scan": 3.8, "share_of_exact_exchange": 0.263, "orbitals_of_the_edges_r2scan": {"valence": {"O 2p": 0.984, "Ga 3d": 0.012}, "conduction": {"O 2s": 0.313, "O 2p": 0.016, "In 5s": 0.104, "Ga 4s": 0.558, "Ga 4p": 0.008}}, "gap_eV": {"r²SCAN": 2.866, "HSE06": 3.999, "dielectric-dependent hybrid": 4.845, "that hybrid with spin–orbit coupling": 4.846}, "structure_before_relaxing_A": {"symbols": ["O", "O", "O", "O", "O", "O", "O", "O", "O", "O", "O", "O", "In", "Ga", "Ga", "Ga", "Ga", "Ga", "Ga", "Ga"], "cell": [[5.809, 0.0, 0.0], [-2.925066, 11.899769, 0.0], [0.0, 0.0, 3.109887]], "positions": [[0.156354, 1.963462, 0.0], [2.764431, 2.05866, 0.0], [0.04208, 5.902285, 0.0], [2.841854, 5.997484, 0.0], [0.119503, 9.841109, 0.0], [2.72758, 9.936307, 0.0], [4.304387, 0.047599, 1.554943], [1.582036, 3.891225, 1.554943], [4.190113, 3.986423, 1.554943], [-1.306179, 7.913346, 1.554943], [1.301898, 8.008545, 1.554943], [-1.420453, 11.85217, 1.554943], [2.990452, 4.045922, 0.0], [-0.106518, 7.853848, 0.0], [1.356015, 1.903963, 1.554943], [1.527919, 9.995806, 1.554943], [4.354899, 1.070979, 0.0], [-1.470965, 10.82879, 0.0], [-0.008432, 4.878905, 1.554943], [2.892366, 7.020864, 1.554943]]}, "structure_after_relaxing_A": {"symbols": ["O", "O", "O", "O", "O", "O", "O", "O", "O", "O", "O", "O", "In", "Ga", "Ga", "Ga", "Ga", "Ga", "Ga", "Ga"], "cell": [[5.809, 0.0, 0.0], [-2.925066, 11.899769, 0.0], [0.0, 0.0, 3.114015]], "positions": [[0.124388, 1.845906, 0.0], [2.699925, 1.914198, 0.0], [0.081473, 5.960516, -0.0], [2.884806, 6.1848, -0.0], [0.124481, 9.860143, -0.0], [2.716073, 9.915965, 0.0], [4.298058, 0.012219, 1.557008], [1.491757, 3.828511, 1.557008], [4.354042, 3.953221, 1.557008], [-1.255547, 7.968567, 1.557008], [1.29488, 8.059449, 1.557008], [-1.4658, 11.780909, 1.557008], [2.986466, 4.070566, -0.0], [-0.081876, 7.893461, -0.0], [1.287049, 1.800405, 1.557008], [1.520232, 10.016515, 1.557008], [4.311477, 0.996902, 0.0], [-1.484358, 10.798468, 0.0], [0.034155, 4.96661, 1.557008], [2.917659, 7.170362, 1.557008]]}}], "superlattice": {"thicknesses_A": {"β-Al₀.₂₅In₀.₂₅Ga₁.₅O₃": 10.8, "β-In₀.₂₅Ga₁.₇₅O₃": 10.9}, "atoms_held": [2, 5, 9, 12, 16, 19, 22, 25, 29, 32, 36, 39, 44, 47, 50, 53, 58, 61, 64, 67, 71, 74, 78, 81, 85, 88, 93, 96, 100, 103, 107, 110, 113, 116, 121, 124, 127, 130, 135, 138], "structure_before_relaxing_A": {"symbols": ["O", "O", "O", "O", "O", "O", "O", "O", "O", "O", "O", "O", "O", "O", "O", "O", "O", "O", "O", "O", "O", "O", "O", "O", "O", "O", "O", "O", "O", "O", "O", "O", "O", "O", "O", "O", "O", "O", "O", "O", "O", "O", "In", "In", "In", "In", "Ga", "Ga", "Ga", "Ga", "Ga", "Ga", "Al", "Al", "Al", "Al", "Ga", "Ga", "Ga", "Ga", "Ga", "Ga", "Ga", "Ga", "Ga", "Ga", "Ga", "Ga", "Ga", "Ga", "O", "O", "O", "O", "O", "O", "O", "O", "O", "O", "O", "O", "O", "O", "O", "O", "O", "O", "O", "O", "O", "O", "O", "O", "O", "O", "O", "O", "O", "O", "O", "O", "O", "O", "O", "O", "O", "O", "O", "O", "O", "O", "In", "In", "In", "Ga", "Ga", "Ga", "Ga", "Ga", "Ga", "Ga", "Ga", "Ga", "Ga", "Ga", "Ga", "Ga", "Ga", "Ga", "Ga", "Ga", "Ga", "Ga", "Ga", "Ga", "Ga", "Ga", "Ga", "Ga"], "cell": [[5.809, 0.0, 0.0], [-2.925066, 11.899769, 0.0], [0.0, 0.0, 21.693623]], "positions": [[0.108369, 1.820526, -0.0], [0.108369, 1.820526, 3.084163], [0.108369, 1.820526, 6.168326], [0.108369, 1.820526, 9.252489], [2.705071, 1.898684, 3.084163], [2.705071, 1.898684, 6.168326], [2.705071, 1.898684, 9.252489], [0.097661, 5.990014, -0.0], [0.097661, 5.990014, 3.084163], [0.097661, 5.990014, 6.168326], [0.097661, 5.990014, 9.252489], [2.887297, 6.192791, 3.084163], [2.887297, 6.192791, 6.168326], [2.887297, 6.192791, 9.252489], [0.155158, 9.88106, -0.0], [0.155158, 9.88106, 3.084163], [0.155158, 9.88106, 6.168326], [0.155158, 9.88106, 9.252489], [2.656668, 9.942785, 3.084163], [2.656668, 9.942785, 6.168326], [2.656668, 9.942785, 9.252489], [1.370911, 11.841044, 1.542082], [1.370911, 11.841044, 4.626245], [1.370911, 11.841044, 7.710408], [1.487696, 3.821811, 1.542082], [1.487696, 3.821811, 4.626245], [1.487696, 3.821811, 7.710408], [1.487696, 3.821811, 10.794571], [4.365185, 3.966412, 1.542082], [4.365185, 3.966412, 4.626245], [4.365185, 3.966412, 7.710408], [-1.253187, 8.006634, 1.542082], [-1.253187, 8.006634, 4.626245], [-1.253187, 8.006634, 7.710408], [-1.253187, 8.006634, 10.794571], [1.317648, 8.125497, 1.542082], [1.317648, 8.125497, 4.626245], [1.317648, 8.125497, 7.710408], [-1.466552, 11.758752, 1.542082], [-1.466552, 11.758752, 4.626245], [-1.466552, 11.758752, 7.710408], [-1.466552, 11.758752, 10.794571], [2.988538, 4.06399, -0.0], [2.988538, 4.06399, 3.084163], [2.988538, 4.06399, 6.168326], [2.988538, 4.06399, 9.252489], [-0.062183, 7.920304, 3.084163], [-0.062183, 7.920304, 6.168326], [-0.062183, 7.920304, 9.252489], [1.283253, 1.776055, 1.542082], [1.283253, 1.776055, 4.626245], [1.283253, 1.776055, 7.710408], [1.506962, 10.015277, 1.542082], [1.506962, 10.015277, 4.626245], [1.506962, 10.015277, 7.710408], [1.506962, 10.015277, 10.794571], [4.30332, 0.946083, -0.0], [4.30332, 0.946083, 3.084163], [4.30332, 0.946083, 6.168326], [4.30332, 0.946083, 9.252489], [-1.503131, 10.758053, 3.084163], [-1.503131, 10.758053, 6.168326], [-1.503131, 10.758053, 9.252489], [0.044103, 4.976214, 1.542082], [0.044103, 4.976214, 4.626245], [0.044103, 4.976214, 7.710408], [2.921489, 7.195474, 1.542082], [2.921489, 7.195474, 4.626245], [2.921489, 7.195474, 7.710408], [2.921489, 7.195474, 10.794571], [0.124388, 1.845906, 12.351578], [0.124388, 1.845906, 15.465593], [0.124388, 1.845906, 18.579608], [2.699925, 1.914198, 12.351578], [2.699925, 1.914198, 15.465593], [2.699925, 1.914198, 18.579608], [2.699925, 1.914198, -0.0], [0.081473, 5.960516, 12.351578], [0.081473, 5.960516, 15.465593], [0.081473, 5.960516, 18.579608], [2.884806, 6.1848, 12.351578], [2.884806, 6.1848, 15.465593], [2.884806, 6.1848, 18.579608], [2.884806, 6.1848, -0.0], [0.124481, 9.860143, 12.351578], [0.124481, 9.860143, 15.465593], [0.124481, 9.860143, 18.579608], [2.716073, 9.915965, 12.351578], [2.716073, 9.915965, 15.465593], [2.716073, 9.915965, 18.579608], [2.716073, 9.915965, -0.0], [4.298058, 0.012219, 10.794571], [4.298058, 0.012219, 13.908586], [4.298058, 0.012219, 17.022601], [4.298058, 0.012219, 20.136616], [1.491757, 3.828511, 13.908586], [1.491757, 3.828511, 17.022601], [1.491757, 3.828511, 20.136616], [4.354042, 3.953221, 10.794571], [4.354042, 3.953221, 13.908586], [4.354042, 3.953221, 17.022601], [4.354042, 3.953221, 20.136616], [-1.255547, 7.968567, 13.908586], [-1.255547, 7.968567, 17.022601], [-1.255547, 7.968567, 20.136616], [1.29488, 8.059449, 10.794571], [1.29488, 8.059449, 13.908586], [1.29488, 8.059449, 17.022601], [1.29488, 8.059449, 20.136616], [-1.4658, 11.780909, 13.908586], [-1.4658, 11.780909, 17.022601], [-1.4658, 11.780909, 20.136616], [2.986466, 4.070566, 12.351578], [2.986466, 4.070566, 15.465593], [2.986466, 4.070566, 18.579608], [-0.081876, 7.893461, 12.351578], [-0.081876, 7.893461, 15.465593], [-0.081876, 7.893461, 18.579608], [-0.081876, 7.893461, -0.0], [1.287049, 1.800405, 10.794571], [1.287049, 1.800405, 13.908586], [1.287049, 1.800405, 17.022601], [1.287049, 1.800405, 20.136616], [1.520232, 10.016515, 13.908586], [1.520232, 10.016515, 17.022601], [1.520232, 10.016515, 20.136616], [4.311477, 0.996902, 12.351578], [4.311477, 0.996902, 15.465593], [4.311477, 0.996902, 18.579608], [-1.484358, 10.798468, 12.351578], [-1.484358, 10.798468, 15.465593], [-1.484358, 10.798468, 18.579608], [-1.484358, 10.798468, -0.0], [0.034155, 4.96661, 10.794571], [0.034155, 4.96661, 13.908586], [0.034155, 4.96661, 17.022601], [0.034155, 4.96661, 20.136616], [2.917659, 7.170362, 13.908586], [2.917659, 7.170362, 17.022601], [2.917659, 7.170362, 20.136616]]}, "structure_after_relaxing_A": {"symbols": ["O", "O", "O", "O", "O", "O", "O", "O", "O", "O", "O", "O", "O", "O", "O", "O", "O", "O", "O", "O", "O", "O", "O", "O", "O", "O", "O", "O", "O", "O", "O", "O", "O", "O", "O", "O", "O", "O", "O", "O", "O", "O", "In", "In", "In", "In", "Ga", "Ga", "Ga", "Ga", "Ga", "Ga", "Al", "Al", "Al", "Al", "Ga", "Ga", "Ga", "Ga", "Ga", "Ga", "Ga", "Ga", "Ga", "Ga", "Ga", "Ga", "Ga", "Ga", "O", "O", "O", "O", "O", "O", "O", "O", "O", "O", "O", "O", "O", "O", "O", "O", "O", "O", "O", "O", "O", "O", "O", "O", "O", "O", "O", "O", "O", "O", "O", "O", "O", "O", "O", "O", "O", "O", "O", "O", "O", "O", "In", "In", "In", "Ga", "Ga", "Ga", "Ga", "Ga", "Ga", "Ga", "Ga", "Ga", "Ga", "Ga", "Ga", "Ga", "Ga", "Ga", "Ga", "Ga", "Ga", "Ga", "Ga", "Ga", "Ga", "Ga", "Ga", "Ga"], "cell": [[5.809, 0.0, 0.0], [-2.925066, 11.899769, 0.0], [0.0, 0.0, 21.693623]], "positions": [[0.114224, 1.83165, -0.006832], [0.107128, 1.824792, 3.083723], [0.108369, 1.820526, 6.168326], [0.106375, 1.823153, 9.25673], [2.705734, 1.903349, 3.084408], [2.705071, 1.898684, 6.168326], [2.704882, 1.902928, 9.256356], [0.090077, 5.976383, -0.013632], [0.096091, 5.98361, 3.080974], [0.097661, 5.990014, 6.168326], [0.097396, 5.981063, 9.260127], [2.884977, 6.192314, 3.083848], [2.887297, 6.192791, 6.168326], [2.880836, 6.190434, 9.258973], [0.138487, 9.869713, 0.042616], [0.152151, 9.880559, 3.083538], [0.155158, 9.88106, 6.168326], [0.14879, 9.879366, 9.258481], [2.654395, 9.947587, 3.089655], [2.656668, 9.942785, 6.168326], [2.652356, 9.951339, 9.25122], [1.370273, 11.847808, 1.53732], [1.370911, 11.841044, 4.626245], [1.367686, 11.842401, 7.713152], [1.487963, 3.825569, 1.537233], [1.487696, 3.821811, 4.626245], [1.488338, 3.821404, 7.713197], [1.48687, 3.823048, 10.805723], [4.359913, 3.963573, 1.532788], [4.365185, 3.966412, 4.626245], [4.362365, 3.969626, 7.71373], [-1.251914, 7.984667, 1.541755], [-1.253187, 8.006634, 4.626245], [-1.251572, 7.999251, 7.714691], [-1.251152, 7.976917, 10.802467], [1.314432, 8.118035, 1.546338], [1.317648, 8.125497, 4.626245], [1.317783, 8.126054, 7.714059], [-1.462611, 11.774842, 1.547019], [-1.466552, 11.758752, 4.626245], [-1.466914, 11.760126, 7.711435], [-1.464233, 11.775782, 10.796349], [2.986471, 4.067155, -0.013653], [2.989298, 4.066764, 3.081667], [2.988538, 4.06399, 6.168326], [2.98972, 4.064853, 9.260069], [-0.062699, 7.913355, 3.082414], [-0.062183, 7.920304, 6.168326], [-0.063943, 7.911976, 9.25959], [1.283146, 1.788756, 1.541816], [1.283253, 1.776055, 4.626245], [1.282339, 1.778754, 7.712852], [1.497243, 10.013732, 1.559664], [1.506962, 10.015277, 4.626245], [1.506211, 10.015654, 7.708329], [1.49736, 10.014207, 10.783764], [4.304993, 0.970176, 0.004943], [4.302668, 0.94876, 3.084611], [4.30332, 0.946083, 6.168326], [4.301677, 0.94696, 9.256976], [-1.505279, 10.762458, 3.082618], [-1.503131, 10.758053, 6.168326], [-1.506328, 10.766486, 9.25775], [0.039735, 4.973503, 1.535818], [0.044103, 4.976214, 4.626245], [0.044693, 4.975422, 7.71241], [2.916262, 7.191102, 1.536825], [2.921489, 7.195474, 4.626245], [2.920244, 7.191424, 7.714538], [2.915116, 7.188376, 10.807196], [0.115322, 1.830721, 12.353007], [0.124388, 1.845906, 15.465593], [0.124921, 1.840665, 18.579325], [2.700845, 1.906825, 12.353017], [2.699925, 1.914198, 15.465593], [2.698946, 1.912056, 18.580782], [2.700848, 1.907515, -0.006239], [0.091164, 5.973906, 12.358362], [0.081473, 5.960516, 15.465593], [0.084042, 5.967639, 18.575856], [2.880961, 6.188606, 12.354538], [2.884806, 6.1848, 15.465593], [2.886373, 6.185577, 18.578872], [2.884215, 6.188822, -0.008279], [0.13451, 9.868171, 12.304271], [0.124481, 9.860143, 15.465593], [0.12649, 9.860418, 18.579434], [2.682408, 9.934013, 12.291367], [2.716073, 9.915965, 15.465593], [2.716339, 9.912326, 18.58424], [2.684399, 9.931786, 0.056643], [4.293983, -0.051133, 10.807542], [4.294003, 0.006672, 13.912351], [4.298058, 0.012219, 17.022601], [4.293862, 0.005116, 20.130789], [1.489531, 3.824297, 13.90942], [1.491757, 3.828511, 17.022601], [1.487974, 3.825346, 20.132183], [4.358508, 3.962276, 10.811245], [4.354633, 3.9605, 13.911699], [4.354042, 3.953221, 17.022601], [4.356179, 3.962429, 20.127531], [-1.256812, 7.982262, 13.906454], [-1.255547, 7.968567, 17.022601], [-1.257733, 7.988982, 20.135696], [1.314538, 8.118578, 10.797753], [1.298241, 8.06819, 13.904793], [1.29488, 8.059449, 17.022601], [1.298116, 8.067794, 20.138629], [-1.473326, 11.766627, 13.900738], [-1.4658, 11.780909, 17.022601], [-1.471821, 11.765057, 20.141144], [2.985168, 4.067587, 12.358404], [2.986466, 4.070566, 15.465593], [2.984503, 4.069241, 18.57684], [-0.075271, 7.906979, 12.353485], [-0.081876, 7.893461, 15.465593], [-0.081058, 7.90132, 18.577992], [-0.074005, 7.907934, -0.007625], [1.281573, 1.789252, 10.800487], [1.283751, 1.790305, 13.904872], [1.287049, 1.800405, 17.022601], [1.283787, 1.788012, 20.13725], [1.529438, 10.01838, 13.892706], [1.520232, 10.016515, 17.022601], [1.530772, 10.017324, 20.153955], [4.305026, 0.970463, 12.341749], [4.311477, 0.996902, 15.465593], [4.310582, 0.99455, 18.579488], [-1.49612, 10.781082, 12.34138], [-1.484358, 10.798468, 15.465593], [-1.483667, 10.794164, 18.578015], [-1.494692, 10.777913, 0.00431], [0.038602, 4.973025, 10.806871], [0.037609, 4.968257, 13.908308], [0.034155, 4.96661, 17.022601], [0.03808, 4.971955, 20.130171], [2.920392, 7.171712, 13.910663], [2.917659, 7.170362, 17.022601], [2.921401, 7.174372, 20.131582]]}}, "run_times": ["r²SCAN relaxation of a strained layer in the DFT code (20 atoms): 48 s on 16 vCPUs (AMD EPYC).", "r²SCAN bands and permittivity of a strained layer in the DFT code (20 atoms): 122 s on 16 vCPUs (AMD EPYC).", "r²SCAN, HSE06, dielectric-dependent hybrid and spin–orbit levels of a strained layer in the DFT code (20 atoms): 103 s on 16 vCPUs (AMD EPYC).", "r²SCAN relaxation of a strained layer in the DFT code (20 atoms): 55 s on 16 vCPUs (AMD EPYC).", "r²SCAN bands and permittivity of a strained layer in the DFT code (20 atoms): 321 s on 16 vCPUs (AMD EPYC).", "r²SCAN, HSE06, dielectric-dependent hybrid and spin–orbit levels of a strained layer in the DFT code (20 atoms): 89 s on 16 vCPUs (AMD EPYC).", "r²SCAN relaxation of the superlattice (140 atoms): 106 s on 16 vCPUs (AMD EPYC)."]}